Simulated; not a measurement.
{"formula": "YbAg2Se2", "space_group": "P-3m1", "property": "electric field gradients and quadrupole couplings", "method": {"name": "r²SCAN", "program": "dft", "known_error": "In our tests on 74 crystals, 83 quadrupole couplings of various elements lay typically 10% from the measured ones, and within 25% four times in five, though small ones can be far off."}, "notes": ["The gradients are for atoms at rest. Vzz is the tensor's principal value of largest size.", "Spin–orbit coupling is left out, which can move the gradients at and beside Yb. In our tests it moved some heavy elements' by next to nothing, and Bi's in Bi₂Se₃ by over half.", "The remaining notes are on the crystal's structure and ground state.", "r²SCAN binds trivalent Yb too weakly, by about 0.6 eV for each Yb atom beyond its usual error, and divalent YbCl₂ by 0.4, in our tests against measurement."], "caution": "Some of these results are doubtful; see the notes after them.", "values": {"sites": {"Ag": {"Vzz_1e21_V_per_m2": -0.75, "asymmetry": 0.0, "Vzz_axis": "along c (towards a neighbouring Se)"}, "Yb": {"Vzz_1e21_V_per_m2": null}, "Se": {"Vzz_1e21_V_per_m2": 5.51, "asymmetry": 0.0}}}, "structure": {"cell": {"a": 4.313, "c": 7.106}, "sites": [["Ag", "2d", "1/3", "2/3", 0.3887], ["Yb", "1a", 0, 0, 0], ["Se", "2d", "1/3", "2/3", 0.7789]], "relaxed_in": "r²SCAN", "starting_structure": "a calculated one from the Open Quantum Materials Database"}, "ground_state": {"method": "r²SCAN", "program": "dft", "energy_above_hull_meV_per_atom": 50, "magnetic_order": "none"}, "notes_on_the_results": {"notes": ["In 10²¹ V/m², Vzz comes out as +2.47 (asymmetry 0.00) at Yb. That isn't given as a value, since the f shell may be partly filled, and this calculation can't be relied on for which of its orbitals are filled.", "By Löwdin's projections, Ag's d orbitals hold 9.90 electrons, and dxy + dx²−y² − (dxz + dyz)/2 − dz² is +0.02, with z along the axis of Vzz. These counts move charge from anions to cations, so they compare only between sites with like neighbours, and to about 0.03 electron. A positive imbalance makes Vzz more positive, but uneven p orbitals, which aren't counted, often outweigh it.", "At Se, a coarser mesh of k-points may change the gradient by up to a quarter, or by 0.04 × 10²¹ V/m² where it is small.", "The remaining notes are on the crystal's structure and ground state.", "r²SCAN puts ytterbium's filled 4f states too high, which often closes a gap. In that functional the crystal's electrons nearly fill whole bands, so the real one may well be a semiconductor.", "Spin–orbit coupling takes the ground state's density of states at the Fermi level from 0.30 to 1.74 per eV per atom. So large a change may come from a sharp peak, and is then unreliable."]}, "run_times": {"this_property": ["r²SCAN single point with electric field gradients (5 atoms, 4,356 k-points): 22 s on 16 vCPUs (Intel Xeon).", "r²SCAN single point with electric field gradients (5 atoms, 2,025 k-points): 19 s on 4 vCPUs (AMD EPYC).", "r²SCAN single point (5 atoms, 972 k-points): 14 s on 4 vCPUs (AMD EPYC).", "Together these used 8.1 vCPU-minutes."]}}